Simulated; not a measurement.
{"formula": "Sc3Pd5Ag", "space_group": "P6_3/mcm", "property": "relaxed structure and formation energy", "method": {"name": "r²SCAN", "program": "dft", "known_error": "On alloys and other crystals with few anions or none in our tests, it missed measured formation enthalpies by 0.05 eV per atom and volumes by 1.5% on average. Its competing phases and elements may have used any of our builds. Put on one zero, their energies agreed within 0.13 meV per atom in nine of ten, but about one magnetic run in fifty ended in another state."}, "notes": ["A learned potential took the relaxation's first steps, and DFT finished it. No distortion of lower symmetry was looked for, except any that an order of spins or orbitals brings, so the crystal may be unstable against one.", "The hull is built from a list of measured and predicted phases of these elements, in the same method. Most of those were relaxed by a learned potential and then loosely by DFT, which in a few left the potential's cell as it was.", "In our tests the cohesive energies of 22 transition metals missed by 0.4 eV per atom on average, and a compound carries its elements' errors in proportion.", "The states at the Fermi level are averaged over about 0.1 eV.", "A label such as Pd1 counts that element's sites, in the structure's order.", "The formation energy is relative to hcp Sc (ferromagnetic in r²SCAN, unlike the real metal; the moments lower that metal by about 40 meV per Sc atom), fcc Pd (ferromagnetic in r²SCAN, unlike the real metal; the moments lower that metal by about 10 meV per Pd atom) and fcc Ag.", "Our list of phases has no other structure of this formula, so none was compared."], "values": {"formation_energy_eV_per_atom": -0.787, "energy_above_hull_meV_per_atom": 35, "cohesive_energy_eV_per_atom": 4.73, "band_gap_eV": 0.0, "states_at_fermi_level_per_eV_per_atom": 0.49, "unenhanced_sommerfeld_coefficient_mJ_per_K2_per_mol_of_atoms": 1.16, "density_g_per_cm3": 8.45, "volume_Å3_per_atom": 16.91, "magnetic_order": "none", "dimensions_of_bonding": 3, "is_polar": false, "nearest_neighbours_Å": {"Sc–Pd": 2.61, "Ag–Ag": 2.76, "Pd–Pd": 2.76}, "neighbours": {"Sc": "9 Pd at 2.61 to 2.92 Å and 2 Ag at 3.16 Å", "Pd1": "8 Pd (2 at 2.76 and 6 at 3.06 Å) and 6 Sc at 2.92 Å", "Pd2": "5 Sc (1 at 2.61, 2 at 2.70 and 2 at 2.78 Å), 2 Ag at 2.88 Å and 4 Pd at 3.06 Å", "Ag": "2 Ag at 2.76 Å, 6 Pd at 2.88 Å and 6 Sc at 3.16 Å"}, "shortest_distances_of_other_pairs_Å": {"Sc–Sc": 3.58}, "lowest_mixture_of_other_formulas": [{"formula": "Sc3Pd4", "space_group": "R-3", "share_of_atoms": 0.486, "formation_energy_eV_per_atom": -0.918, "structure_is_by_analogy": true}, {"formula": "Sc2Pd5Ag", "space_group": "Pbam", "share_of_atoms": 0.444, "formation_energy_eV_per_atom": -0.818, "structure_is_from": "Alexandria"}, {"formula": "ScAg4", "space_group": "I4/m", "share_of_atoms": 0.069, "formation_energy_eV_per_atom": -0.187, "structure_is_from": "the Materials Project"}], "energy_above_that_mixture_meV_per_atom": 35}, "structure": {"cell": {"a": 7.981, "c": 5.518}, "sites": [["Sc", "6g", 0.3566, 0, 0.25], ["Pd", "4d", "1/3", "2/3", 0], ["Pd", "6g", 0.6832, 0, 0.25], ["Ag", "2b", 0, 0, 0]], "relaxed_in": "r²SCAN", "before_relaxation": {"source": "a calculated one from the Alexandria database", "space_group": "P6_3/mcm", "cell": {"a": 8.039, "c": 5.568}, "sites": [["Sc", "6g", 0.3553, 0, 0.25], ["Pd", "4d", "1/3", "2/3", 0], ["Pd", "6g", 0.6816, 0, 0.25], ["Ag", "2b", 0, 0, 0]]}}, "notes_on_the_results": {"notes": ["No lower state came from starting with parallel or opposed spins."]}, "run_times": {"relaxation_and_ground_state": ["The learned potential PET-MAD, first guess at the structure, which DFT may not use (18 atoms): 13 s on 4 vCPUs (Intel Xeon).", "r²SCAN single point, 4 runs (18 atoms): from 15 s (175 k-points, light settings) to 25 s (36 k-points, spin-polarised) on 4 vCPUs (Intel Xeon), summing to 80 s.", "r²SCAN single point, 9 runs: from 6 s (18 atoms, 441 k-points) to 52 s (36 atoms, 126 k-points, spin-polarised, light settings) on 16 vCPUs, summing to 2.9 min.", "r²SCAN relaxation (18 atoms, 175 k-points, 4 steps): 11 s on 16 vCPUs (AMD EPYC).", "r²SCAN single point with band energies (18 atoms, 175 k-points, bands at 96 k-points): 18 s on 16 vCPUs (Intel Xeon).", "Together these used 60 vCPU-minutes."]}}